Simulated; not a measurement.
{"formula": "Li2In2SiS6", "space_group": "Cc", "property": "the band gap in LAK, TASK, mTASK or HLE17, semilocal stand-ins for a hybrid", "method": {"name": "a meta-GGA made for gaps, starting from the crystal as relaxed in r²SCAN", "program": "VASP 6.6.1", "settings": {"functional": "mTASK"}, "run_in": "mTASK", "in_general": "Each meta-GGA is self-consistent on the ground state's structure and magnetic order, without spin–orbit coupling. Against measured gaps, our mean signed errors for s–p semiconductors and for insulators over 4.5 eV were: TASK +0.1 and −0.5 eV, mTASK +0.4 and +0.5, LAK −0.2 and −2.4, HLE17 −0.3 and −1.7, and r²SCAN −0.6 and −2.5. All were low for oxides with empty d shells, and TASK averaged −0.7 in oxides and fluorides. VASP gives the levels, and our own scripts find the band edges. Any check in GPAW calls Libxc through a wrapper of our own for LAK and HLE17, and makes some of its PAW files afresh."}, "structure": {"cell": {"a": 12.17, "b": 7.077, "c": 12.15, "beta": 110.04}, "sites": [["Li", "4a", 0, 0.101, 0], ["Li", "4a", 0.2082, 0.2937, 0.6599], ["In", "4a", 0.0218, 0.4022, 0.3093], ["In", "4a", 0.344, 0.0694, 0.0046], ["Si", "4a", 0.2741, 0.2322, 0.2483], ["S", "4a", 0.0159, 0.2545, 0.4916], ["S", "4a", 0.2007, 0.2563, 0.0638], ["S", "4a", 0.2065, 0.0142, 0.7998], ["S", "4a", 0.2259, 0.4768, 0.3226], ["S", "4a", 0.3953, 0.2293, 0.6189], ["S", "4a", 0.4587, 0.2428, 0.3046]], "relaxed_in": "r²SCAN", "starting_structure": "a measured one from the Crystallography Open Database"}, "values": {"band_gap_in_mTASK_in_eV": 4.05, "excess_of_the_least_direct_gap_over_the_band_gap_in_mTASK_in_eV": 0}, "notes_on_the_results": {"notes": ["Band gap in mTASK, by VASP, on the structure that r²SCAN gave: 4.05 eV, direct, at Γ.", "Band gap in r²SCAN itself, by our DFT code in the ground state: 2.65 eV, direct, at Γ."]}, "run_times": {"this_calculation": ["VASP, mTASK ground state and band-edge search (22 atoms, 24 k-points): 16 min on 16 vCPUs (AMD EPYC)."]}}